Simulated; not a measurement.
{"formula": "LaAu2", "space_group": "P6/mmm", "property": "electric field gradients and quadrupole couplings", "method": {"name": "r²SCAN", "program": "dft", "known_error": "These runs use's own PAW data, which differ from the ground state's."}, "notes": ["The gradients are for atoms at rest. Vzz is the tensor's principal value of largest size. A coupling is the size of eQVzz/h, for the isotope's tabulated quadrupole moment Q (Stone, IAEA, INDC(NDS)-0833, 2021).", "Spin–orbit coupling is left out, which can move the gradients at and beside Au. In our tests it moved some heavy elements' by next to nothing, and Bi's in Bi₂Se₃ by over half."], "caution": "Some of these results are doubtful; see the notes after them.", "values": {"sites": {"La": {"Vzz_1e21_V_per_m2": 2.96, "asymmetry": 0.0, "isotope": "139La", "quadrupole_coupling_size_MHz": 14.8, "highest_NQR_line_MHz": 3.16}, "Au": {"Vzz_1e21_V_per_m2": 35.6, "asymmetry": 0.0, "Vzz_axis": "along c", "isotope": "197Au", "quadrupole_coupling_size_MHz": 471, "highest_NQR_line_MHz": 235}}}, "structure": {"cell": {"a": 4.757, "c": 3.721}, "sites": [["La", "1a", 0, 0, 0], ["Au", "2d", "1/3", "2/3", 0.5]], "relaxed_in": "r²SCAN", "starting_structure": "a calculated one from the Alexandria database"}, "ground_state": {"method": "r²SCAN", "program": "dft", "energy_above_hull_meV_per_atom": 0, "magnetic_order": "none"}, "notes_on_the_results": {"notes": ["By Löwdin's projections in the DFT code, Au's d orbitals hold 9.66 electrons, and dxy + dx²−y² − (dxz + dyz)/2 − dz² is −0.02, with z along the axis of Vzz. These counts move charge from anions to cations, so they compare only between sites with like neighbours, and to about 0.03 electron. A positive imbalance makes Vzz more positive, but uneven p orbitals, which aren't counted, often outweigh it.", "The gradient at Au is less sure than the known error says. Those of linear gold(I) were 11 to 38% too small, and those of square-planar gold(III) up to 1.9 mm/s off, most of all where the measured one is near zero.", "At La, a coarser mesh of k-points may change the gradient by up to a quarter, or by 0.04 × 10²¹ V/m² where it is small.", "The remaining notes are on the crystal's structure and ground state.", "The crystal's relaxation began in space group C2/m with 6 atoms in the primitive cell, and ended within 0.03 Å of the higher symmetry of space group P6/mmm."]}, "run_times": {"this_property": ["r²SCAN single point with electric field gradients (3 atoms, 17,280 k-points): 63 s on 4 vCPUs (Intel Xeon).", "r²SCAN single point with electric field gradients on a coarser k-mesh as a check (3 atoms, 6,358 k-points): 33 s on 4 vCPUs (Intel Xeon).", "r²SCAN single point (3 atoms, 3,528 k-points): 18 s on 4 vCPUs (Intel Xeon).", "Together these used 7.6 vCPU-minutes."]}}